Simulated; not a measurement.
{"formula": "C2H4CdIN5", "space_group": "P2_1/c", "property": "spin–orbit splittings at the band edges", "method": {"name": "r²SCAN with spin–orbit coupling", "program": "dft", "known_error": "In our tests on 11 semiconductors with no atom heavier than tellurium, r²SCAN's split-off energies were typically 5% under the measured ones (in Carrier and Wei, arXiv:cond-mat/0403409), while its gaps are usually too narrow, and its spin splittings have had only one test against measurement (Sakano et al., arXiv:1205.3005)."}, "notes": ["The bands, and so the gap, were made self-consistent with spin–orbit coupling, with no atom moved.", "The crystal has an inversion, which with time reversal keeps every level twofold, so no band's spins are split.", "Coordinates of k are in the reciprocal axes of the conventional cell.", "The remaining notes are on the crystal's structure and ground state.", "The gap in r²SCAN+rVV10 is typically 20 to 30% too narrow, by our tests."], "structure": {"cell": {"a": 7.044, "b": 9.802, "c": 10.692, "beta": 108.94}, "sites": [["Cd", "4e", 0.2129, 0.0744, 0.1421], ["C", "4e", 0.0243, 0.6649, 0.7732], ["C", "4e", 0.1901, 0.2411, 0.3924], ["N", "4e", 0.0432, 0.6047, 0.6665], ["N", "4e", 0.098, 0.1663, 0.9423], ["N", "4e", 0.1173, 0.2357, 0.2594], ["N", "4e", 0.1358, 0.6359, 0.8992], ["N", "4e", 0.3361, 0.1529, 0.4648], ["H", "4e", 0.091, 0.6788, 0.9708], ["H", "4e", 0.1987, 0.5418, 0.9207], ["H", "4e", 0.3898, 0.1743, 0.563], ["H", "4e", 0.4514, 0.1427, 0.4275], ["I", "4e", 0.3791, 0.5678, 0.2678]], "relaxed_in": "r²SCAN+rVV10", "starting_structure": "a measured one from the Crystallography Open Database"}, "values": {"r²SCAN_gap_without_the_coupling_eV": 3.65, "r²SCAN_gap_with_the_coupling_eV": 3.64, "valence_top_at": "near k = (0.38, 0, 0.25)", "conduction_bottom_at": "Γ", "valence_spin_splitting_meV": 0, "valence_spin_splitting_coefficient_α_eV_Å": 0, "conduction_spin_splitting_meV": 0, "conduction_spin_splitting_coefficient_α_eV_Å": 0}, "ground_state": {"method": "r²SCAN+rVV10", "program": "dft", "energy_above_hull_meV_per_atom": 71, "magnetic_order": "none"}, "notes_on_the_results": {"notes": ["Without the coupling, neither edge is a threefold level that lies clear of the other bands, so no split-off energy is given."]}, "run_times": {"this_property": ["r²SCAN single point, 2 runs (52 atoms): 10 s (20 k-points) and 20 s (60 k-points) on 16 vCPUs (AMD EPYC).", "r²SCAN single point with band energies, 3 runs (52 atoms, 20 k-points): from 13 s (bands at 10 k-points) to 26 s (bands at 47 k-points) on 16 vCPUs (AMD EPYC), summing to 55 s.", "r²SCAN+SOC single point with band energies (52 atoms, 20 k-points, with a search for the band edges over many further k-points): 42 s on 16 vCPUs (AMD EPYC).", "Together these used 34 vCPU-minutes."]}}